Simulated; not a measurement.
{"formula": "BaRhGa2", "space_group": "Pmmn", "property": "Bader charges", "method": {"name": "r²SCAN, with Bader's analysis of the density", "program": "our DFT code", "known_error": "In our tests on over 100 crystals, our DFT code's and VASP's mean charges of an element differed by 0.01 e in the median, and by about 0.3 e at most, in perchlorates, where our DFT code's match a calculation with all the electrons."}, "notes": ["A Bader charge is not an oxidation state: in a salt it's usually smaller, and in an alloy it also counts how the atoms share the space.", "Our own script averages the atoms' charges, and gives any maximum of the density on a bond between two like atoms of a non-metal or metalloid to those atoms.", "Electrons between the atoms, as in an electride, count as an atom's unless the density has a maximum there."], "caution": "The crystal's structure or ground state is in some doubt; see the notes after the results.", "values": {"mean_charges_e": {"Ba": 1.17, "Rh": -1.11, "Ga": -0.03}, "mean_basin_volumes_Å3": {"Ba": 29.6, "Rh": 25.8, "Ga": 19.6}}, "structure": {"origin_choice": 2, "cell": {"a": 4.21, "b": 6.991, "c": 6.43}, "sites": [["Ba", "2a", 0.25, 0.25, 0.1016], ["Rh", "2b", 0.25, 0.75, 0.3777], ["Ga", "4e", 0.25, 0.0464, 0.6135]], "relaxed_in": "r²SCAN", "starting_structure": "a calculated one from the Alexandria database"}, "ground_state": {"method": "r²SCAN", "program": "our DFT code", "energy_above_hull_meV_per_atom": 76, "magnetic_order": "none"}, "notes_on_the_results": {"notes": ["The remaining notes are on the crystal's structure and ground state.", "Another structure of this formula, one built by analogy with a form of BaRhIn₂, in space group Cmcm, lies 20 meV per atom below the crystal."]}, "run_times": {"this_property": ["Our DFT code, r²SCAN single point with Bader charges (8 atoms, 480 k-points): 32 s on 4 vCPUs (Intel Xeon)."]}}